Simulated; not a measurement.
{"formula": "La5RhAu2", "space_group": "Pbam", "property": "optical response and colour of a metal", "method": {"name": "r²SCAN", "program": "dft", "known_error": "In our tests on 21 metals, its reflectance near 633 nm missed the measured one by 4 percentage points in the median, but by 19 to 28 in copper, TiN and AuAl₂, and in an earlier test by 38 in VN."}, "notes": ["The spectrum is that of independent particles, without local fields or spin–orbit coupling. The free electrons' damping isn't calculated, but taken as 0.1 eV. The transitions between bands are smeared by 0.1 eV, and their lifetimes, which would smooth peaks and dips, are left out.", "A reflectance is a flat surface's at normal incidence, and the colour is that of its mirror reflection in daylight. They and ε are means over polarisations. The film is free-standing and has that mean ε, and the sunlight is AM1.5G. The sphere is far smaller than the wavelength, and a value for a range is a mean over photon energy.", "r²SCAN puts the filled d bands of Au too high, so any transitions from them begin too low, in a true metal by some tenths of an eV. r²SCAN misplaces the f levels of La, so the transitions from or to them are unreliable.", "The lowest plasmon is taken as the first energy at which ε₁ rises through zero with an ε₂ under 2, or under 5 if that zero is sharp. The strongest peak of energy loss can lie far higher. Over 8 eV ε₁ often grazes zero, so the plasmon can be many eV wide, and another zero could have counted. Its energy hasn't been tested against measurement."], "caution": "The crystal's structure or ground state is in some doubt; see the notes after the results.", "values": {"unscreened_plasma_energy_of_free_electrons_eV": 2.33, "least_unscreened_plasma_energy_over_polarisations_eV": 2.04, "polarisation_of_plasmon_and_onset": "along c", "lowest_plasmon_eV": 11.2, "interband_onset_eV": null, "reflectance_percent": {"450 nm": 50, "550 nm": 58, "633 nm": 61, "650 nm": 62}, "permittivity_at_633_nm": {"ε1": -7.4, "ε2": 15}, "interband_ε2": {"0.5 eV": 103, "0.75 eV": 64, "1 eV": 38, "1.25 eV": 27, "1.5 eV": 24, "2 eV": 15, "3 eV": 8.2, "5 eV": 7.0}, "plasmonic_quality_−ε1/ε2_at_633_nm": 0.48, "colour_CIELAB": {"L*": 81, "a*": -1, "b*": 8, "C*": 8}, "sunlight_absorbed_by_an_opaque_piece_percent": 38, "daylight_through_a_10_nm_film_percent": 31, "width_of_hyperbolic_range_eV": 0.0, "absorption_of_a_small_sphere_in_water_um2_per_um3": {"400 to 700 nm": 24, "700 to 1350 nm": 5.1}, "mean_interband_ε2_from_800_to_2500_nm": 47}, "structure": {"cell": {"a": 9.253, "b": 12.389, "c": 4.173}, "sites": [["La", "2a", 0, 0, 0], ["La", "4g", 0.144, 0.2946, 0], ["La", "4h", 0.1789, 0.5792, 0.5], ["Rh", "2c", 0, 0.5, 0], ["Au", "4h", 0.0746, 0.8226, 0.5]], "relaxed_in": "r²SCAN", "starting_structure": "a calculated one from the Alexandria database"}, "ground_state": {"method": "r²SCAN", "program": "dft", "energy_above_hull_meV_per_atom": 13, "magnetic_order": "none"}, "notes_on_the_results": {"notes": ["The free electrons' plasma energy is 2.33 eV (2.0 along a, 2.3 along b and 2.6 along c). The plasmon is given for light polarised along c, where the crystal conducts best. That polarisation's ε₁ first rises through zero at 4.03 eV, but with an ε₂ of 6.2 that is too damped to count as a plasmon. The lowest zero that is sharp, or has little loss, is the plasmon at 11.20 eV.", "For light polarised along c, the ε₂ of the transitions between bands is already over 1 at 0.3 eV, the lowest energy that is looked at, so no onset is given. A clear window, in which it stays under 1 just above the plasmon, is looked for only where the plasmon lies under 5 eV.", "At 633 nm, depending on the polarisation, it reflects 59% along a, 61% along b and 62% along c, a contrast of 3 points.", "The absorption of a small sphere of it in water has no strong, clear peak between 0.5 and 5 eV, but rises to 67 μm² per μm³ by 5 eV. The sphere's plasmon needs ε₁ near −3.5 and a small ε₂.", "From 4.04 eV to 4.60 eV, ε₁ is negative for one polarisation and positive for another, and that is the widest of several such stretches. But to count as hyperbolic it has to be larger in size than ε₂ in both, and no such range is 0.05 eV wide. Within that stretch it comes nearest at 4.42 eV, where ε is −0.44 + 5.9i along a, −1.4 + 7.7i along b and 1.6 + 8.2i along c.", "The remaining notes are on the crystal's structure and ground state.", "The crystal lies 13 meV per atom above another structure of this formula, one built by analogy with a form of La₅RhSb₂, in space group Pnma."]}, "run_times": {"this_property": ["r²SCAN single point with independent-particle optics (16 atoms, 144 k-points, 72-point k-mesh for the optics, 371 bands, k·p interpolation between the k-points): 94 s on 16 vCPUs (AMD EPYC)."]}}